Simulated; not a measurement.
{"formula": "PbC12N4H10Br2", "space_group": "P-1", "property": "point defect", "of": {"defect": "Br vacancy"}, "method": {"name": "DD-RSH-CAM supercell at one k-point, with the atoms held where r²SCAN+rVV10 left them after a search in PBEsol, and corrected for its size", "program": "VASP 6.6.1, with our DFT code for the band gap and the permittivities, and pydefect 0.10.1 for the correction", "known_error": "Seven anion vacancies' levels were 0.2 eV from measured ones on average."}, "notes": ["Charges from +3 to −1 were calculated, in a supercell of 87 atoms whose images lie 10.3 Å apart. There, at one mean-value k-point, away from Γ, VASP relaxed 13 defect structures with PBEsol, and then, with r²SCAN+rVV10, the best at each charge that the defect held. A relaxation stops, often at its first step in the second functional, once it is predicted to gain under 4 meV more in the first or 8 meV in the second, and that gain is counted. One that runs out of steps may have up to 50 meV left. The size correction (after Kumagai and Oba) uses a static permittivity of 4.2 to 9.0 by axis."], "caution": "Some of these results are doubtful; see the notes after them.", "structure": {"cell": {"a": 4.106, "b": 9.303, "c": 10.614, "alpha": 108.6, "beta": 94.8, "gamma": 91.84}, "sites": [["Pb", "1a", 0, 0, 0], ["C", "2i", 0.0389, 0.4074, 0.8062], ["C", "2i", 0.0929, 0.3061, 0.876], ["C", "2i", 0.1729, 0.6383, 0.3114], ["C", "2i", 0.2418, 0.5304, 0.3823], ["C", "2i", 0.2452, 0.8805, 0.2795], ["C", "2i", 0.3155, 0.7867, 0.3551], ["N", "2i", 0.0463, 0.8351, 0.1653], ["N", "2i", 0.4851, 0.5581, 0.4728], ["H", "2i", 0.088, 0.425, 0.3542], ["H", "2i", 0.1579, 0.5209, 0.8421], ["H", "2i", 0.2541, 0.3376, 0.9684], ["H", "2i", 0.3534, 0.9959, 0.3086], ["H", "2i", 0.4804, 0.8258, 0.446], ["Br", "2i", 0.4489, 0.7902, 0.8299]], "relaxed_in": "r²SCAN+rVV10", "starting_structure": "a measured one from the Crystallography Open Database"}, "values": {"stable_charges": null, "transition_levels": null}, "ground_state": {"method": "r²SCAN+rVV10", "program": "our DFT code", "energy_above_hull_meV_per_atom": 253, "magnetic_order": "none"}, "notes_on_the_results": {"notes": ["VASP then ran DD-RSH-CAM on two of the defect's structures and on the perfect cell, with the atoms held. Those are the states that were stable in r²SCAN or might become so, and the hybrid hasn't tested any other charge. The valence-band top is the perfect cell's highest level, moved by r²SCAN's step from its k-point to the true top, and the gap of 3.9 eV is DD-RSH-CAM's by our DFT code. These values leave out spin–orbit coupling, which narrows the ground state's gap by 0.03 eV. DD-RSH-CAM's share of exact exchange falls from 100% at short range to 28% at long range, which is the inverse of the crystal's electronic permittivity, and is half way between at 0.4 Å.", "Its levels in DD-RSH-CAM aren't settled, since at a charge of 0 a carrier has a wide orbital, which in so small a cell gains up to 0.5 eV too much by exchange with itself.", "Counting from the valence-band top, the study from r²SCAN+rVV10's energies, in HSE06's gap of 2.5 eV, has (+1/0) not settled.", "These further numbers aren't settled. By DD-RSH-CAM's own states, at +1 and 0, (+1/0) lies 0.87 eV below the conduction-band bottom. The energy of so spread an electron depends on the cell. At its one k-point, the perfect crystal's lowest empty level lies 0.18 eV above the conduction-band bottom, and the electron gains up to 0.48 eV by exchange with itself.", "The remaining notes are on the crystal's structure and ground state.", "Spin–orbit coupling narrows the gap in r²SCAN+rVV10 little, if at all. In our tests on such compounds of Pb, Bi or Po, that gap was typically 20 to 30% narrower than HSE06's, which may itself be too wide."]}, "run_times": {"this_property": ["Our DFT code, r²SCAN DFPT permittivity and Born charges with their ground state (29 atoms, 48 k-points, further k-points of its own for the field's response): 26 s on 16 vCPUs (AMD EPYC).", "Our DFT code, RPA@r²SCAN dielectric matrix at one q-point with its ground state (29 atoms, 2 k-points, 1,594 empty bands, 150 eV screening cutoff): 27 s on 16 vCPUs (AMD EPYC).", "Our DFT code, DD-RSH-CAM single point (29 atoms, 30 k-points): 3.7 min on 16 vCPUs (Intel Xeon).", "Our DFT code, DD-RSH-CAM's screened stand-in single point with band energies (29 atoms, 30 k-points, bands at 3 k-points): 3.0 min on 16 vCPUs (AMD EPYC).", "Our DFT code, r²SCAN single point, 2 runs (29 atoms): 8 s (30 k-points) and 11 s (120 k-points) on 16 vCPUs (AMD EPYC).", "Our DFT code, r²SCAN single point with band energies, 3 runs (29 atoms, 30 k-points): from 6 s (bands at 23 k-points) to 15 s (bands at 15 k-points) on 16 vCPUs, summing to 33 s.", "Our DFT code, HSE06 single point with band energies (29 atoms, 30 k-points, bands at 3 k-points): 6.4 min on 16 vCPUs (Intel Xeon).", "Our DFT code, r²SCAN single point with band energies (29 atoms, 63 k-points, bands at 4 k-points): 8 s on 16 vCPUs (AMD EPYC).", "Our DFT code, r²SCAN DFPT Γ-point phonons, permittivity and Born charges with their ground state (29 atoms, 48 k-points, further k-points of its own for the field's response): 1.9 min on 16 vCPUs (Intel Xeon).", "pydefect, finite-size charge corrections, 13 runs: 2 to 3 s each on 4 vCPUs (AMD EPYC), summing to 34 s.", "Its runs, timed or not, include those on the perfect crystal, and the semilocal search for the defect's structures."]}}